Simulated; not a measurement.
{"formula": "Pb2US4Br", "space_group": "C2/m", "property": "effective masses", "method": {"name": "r²SCAN+rVV10 without spin–orbit coupling or phonons, as the bare bands' conductivity masses, averaged over each edge's carriers at 300 K", "program": "The DFT code and BoltzTraP2 26.3.1"}, "notes": ["A carrier's mass is the harmonic mean over directions.", "The distance to the next band is the least at one k-point, among the states within 0.1 eV of the edge.", "The moments are held in their order, which a real crystal may have lost at 300 K. Another order, even of nearly the same energy, can halve or double a heavy mass.", "Values are capped at 50 mₑ. A heavier mass is only rough, and the interpolation's noise can make it far too light.", "In reality an actinide's 5f bands are much changed by spin–orbit coupling and by correlation, which are left out, so the figures for any edge that is made of them are only a rough guide.", "The remaining notes are on the crystal's structure and ground state.", "A partly filled 5f shell has several states in r²SCAN, and a calculation can end in one that is up to 0.1 eV per atom above the lowest, with another gap and another ranking of the magnetic orders.", "The ground state's moments on uranium are the spins alone, without the orbital moments that spin–orbit coupling brings. The real moments on uranium, and their order, may be quite different, or they may vanish.", "r²SCAN puts the filled 5f levels of uranium too high and the empty ones too low, so the real gap may be much wider than r²SCAN's.", "With spin–orbit coupling a gap in r²SCAN+rVV10 is usually too narrow, so it needn't be nearer the real one than the gap without.", "r²SCAN+rVV10 can choose the wrong magnetic order, or give one to a crystal that really has none."], "caution": "Some of these results are doubtful; see the notes after them.", "values": {"electron_mass_mₑ": 10, "electron_masses_by_direction_mₑ": {"along a": 4.8, "along b": 14, "normal to the ab plane": "over 50"}, "electron_density_of_states_mass_mₑ": 9.3, "effective_density_of_conduction_states_at_300_K_per_cm3": 7.1e+20, "distance_to_the_next_conduction_band_of_its_spin_eV": 0.05, "hole_mass_mₑ": 15, "hole_masses_by_direction_mₑ": {"at 2° from the normal to the bc plane": 10, "along b": 12, "at 2° from c": 35}, "hole_density_of_states_mass_mₑ": 4.8, "effective_density_of_valence_states_at_300_K_per_cm3": 2.6e+20, "distance_to_the_next_valence_band_of_its_spin_eV": 0.03}, "structure": {"cell": {"a": 12.94, "b": 4.077, "c": 8.981, "beta": 117.4}, "sites": [["Pb", "4i", 0.2014, 0, 0.6954], ["U", "2a", 0, 0, 0], ["S", "4i", 0.1511, 0, 0.3125], ["S", "4i", 0.3857, 0, 0.047], ["Br", "2d", 0, 0.5, 0.5]], "relaxed_in": "r²SCAN+rVV10", "starting_structure": "a calculated one from the Alexandria database"}, "ground_state": {"method": "r²SCAN+rVV10", "program": "dft", "energy_above_hull_meV_per_atom": 15, "magnetic_order": "antiferromagnetic"}, "notes_on_the_results": {"notes": ["Electrons: 4.78 mₑ along a, 13.8 along b and 81 normal to the ab plane, with a harmonic mean of 10.2. Their density-of-states mass, with all bands and valleys, is 9.26 mₑ. At the edge's own wavevector, the next band of its spin lies 0.53 eV higher. Among the states within 0.1 eV of the edge, that vertical distance falls to about 0.05 eV.", "HSE06 puts a band edge in another valley, so the masses may differ from these.", "The gap of these bands, 1.05 eV, is well under HSE06's, 1.76, so their edges may be other states than the real ones, or have other shapes.", "The magnetic cell is twice as large as the crystal's primitive cell. That folds the bands, so the next band can be the same one, brought from another wavevector.", "The remaining notes are on the crystal's structure and ground state.", "The crystal's strongest bonds, judged by their lengths, formed layers before its relaxation, and now form a three-dimensional network."], "on_the_method": {"known_error": "We have no test on magnets or on bands as narrow as its electrons' and holes', whose masses depend strongly on the functional, and whose real carriers often hop as small polarons."}}, "run_times": {"this_property": ["r²SCAN+rVV10 single point with band energies, 5 runs (16 atoms, 120 k-points, spin-polarised): from 41 s (bands at 296 k-points) to 2.2 min (bands at 320 k-points) on 16 vCPUs, summing to 6.4 min.", "BoltzTraP2, band interpolation and Boltzmann transport (16 atoms, 14 bands, 594 irreducible k-points): 15 s on 4 vCPUs (Intel Xeon).", "Together these used 1.7 vCPU-hours."]}}